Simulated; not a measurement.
{"formula": "BP", "space_group": "F-43m", "property": "core-level shift in X-ray photoemission", "of": {"line": "B 1s", "reference": "ZrB₂, in space group 191"}, "method": {"name": "r²SCAN without spin–orbit coupling, with a core electron taken out of one atom in a supercell of 54 atoms, and the valence electrons relaxed (ΔSCF). Our own script subtracts the reference crystal's result", "program": "VASP 6.6.1, with our DFT code and pydefect 0.10.1 for a charged supercell's images", "known_error": "In our tests on 31 lines of mostly covalent crystals with a gap and no oxygen or halogen, it missed the measured shifts by 0.3 eV on average, usually too high, and by about 0.9 in diamond, AlN and ZnS, while in ionic oxides most shifts were about 1 eV too high."}, "notes": ["The hole leaves the supercell charged. The screening part includes a correction of +0.28 eV for its periodic images, with the electrons' permittivity of 8.7 that our DFT code gives in r²SCAN.", "Counted from the valence band's top, as the known error's measurements of such crystals are too, a shift tells as much of that top as of the atom's charge. Counted from the Fermi level, as most spectra are, the line would lie higher by up to that top's real distance from the conduction band. The top is r²SCAN's, whose error differs between kinds of state, so a small shift between two crystals with unlike tops may be the functional's.", "A positive shift is a higher binding energy than the reference's. The initial-state part is from the level's depth in the ground state, and the screening part is positive where the hole is screened less well than in the reference. Satellites, vibrations and surfaces are left out.", "The level's depth is from the crystal's own cell, and the screening part from two runs of the supercell with the same settings, with the hole and without. There the hole's atom is a species of its own, and the others may have softer PAW files.", "The reference was calculated at its measured structure.", "The remaining notes are on the crystal's structure and ground state.", "The gap in r²SCAN is typically 20 to 30% too narrow, by our tests."], "structure": {"cell": {"a": 4.537}, "sites": [["B", "4a", 0, 0, 0], ["P", "4c", 0.25, 0.25, 0.25]], "relaxed_in": "r²SCAN", "starting_structure": "a measured one from the Crystallography Open Database"}, "values": {"binding_energy_from_the_valence_band_top_eV": 187.78, "binding_energy_shift_eV": -0.12, "initial_state_part_eV": -0.53, "screening_part_eV": 0.41, "counted_from": "the valence band's top", "reference_counted_from": "the Fermi level"}, "ground_state": {"method": "r²SCAN", "program": "our DFT code", "energy_above_hull_meV_per_atom": 0, "magnetic_order": "none"}, "run_times": {"this_property": ["Our DFT code, r²SCAN DFPT permittivity and Born charges with their ground state (2 atoms, 9×9×9 k-mesh, 9×9×9 k-mesh for the density and further k-points of its own for the field's response): 5 s on 4 vCPUs (AMD EPYC).", "pydefect, image-charge correction: 2 s on 4 vCPUs (AMD EPYC).", "Its runs, timed or not, include those on its reference."]}}